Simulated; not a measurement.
{"formula": "YMg2In", "space_group": "F-43m", "property": "plasma frequency and Fermi velocity", "method": {"name": "r²SCAN", "program": "The DFT code and BoltzTraP2 26.3.1", "known_error": "In our tests on 28 metals, its plasma frequencies missed the measured ones by 13% in the median and were mostly too high, most of all in the magnets Fe and FeSn, at 1.7 and 2.6 times the measured."}, "notes": ["BoltzTraP2 interpolated the bands from 1240 irreducible k-points. The sums over the Fermi surface are at 300 K, without spin–orbit coupling. The plasma frequency is Drude's, unscreened. All electrons are taken to have one mean free path λ, which isn't calculated. Correlations that make electrons heavier are left out."], "caution": "The crystal's structure or ground state is in some doubt; see the notes after the results.", "structure": {"cell": {"a": 7.267}, "sites": [["Y", "4a", 0, 0, 0], ["Mg", "4b", 0.5, 0.5, 0.5], ["Mg", "4c", 0.25, 0.25, 0.25], ["In", "4d", 0.75, 0.75, 0.75]], "relaxed_in": "r²SCAN", "starting_structure": "a calculated one from the Open Quantum Materials Database"}, "values": {"plasma_frequency_eV": 3.39, "rms_fermi_velocity_1e5_m_per_s": 6.32, "resistivity_times_mean_free_path_1e-16_ohm_m2": 28.0}, "ground_state": {"method": "r²SCAN", "program": "dft", "energy_above_hull_meV_per_atom": 114, "magnetic_order": "none"}, "notes_on_the_results": {"notes": ["On their own k-mesh, these sums have 0.26 states per eV and atom at the Fermi level.", "The remaining notes are on the crystal's structure and ground state.", "Another structure of this formula, one from Alexandria in space group P4/mmm, lies 70 meV per atom below the crystal."]}, "run_times": {"this_property": ["r²SCAN single point with band energies, 8 runs (4 atoms, 8×8×8 k-mesh): from 10 s (bands at 35 k-points) to 29 s (bands at 320 k-points) on 4 vCPUs (Intel Xeon), summing to 2.5 min.", "r²SCAN single point with band energies (4 atoms, 8×8×8 k-mesh, bands at 1,240 k-points): 27 s on 16 vCPUs (Intel Xeon).", "BoltzTraP2, band interpolation and Boltzmann transport, 5 runs (4 atoms, 3 bands): from 7 s (35 irreducible k-points) to 27 s (1,240 irreducible k-points) on 4 vCPUs (AMD EPYC), summing to 60 s.", "Together these used 21 vCPU-minutes."]}}